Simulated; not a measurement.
{"formula": "RbK4Br5", "space_group": "I4/mmm", "property": "electric field gradients and quadrupole couplings", "method": {"name": "r²SCAN+rVV10", "program": "dft", "known_error": "In our tests on 74 crystals, 83 quadrupole couplings of various elements lay typically 10% from the measured ones, and within 25% four times in five, though small ones can be far off."}, "notes": ["The gradients are for atoms at rest. Vzz is the tensor's principal value of largest size. A coupling is the size of eQVzz/h, for the isotope's tabulated quadrupole moment Q (Stone, IAEA, INDC(NDS)-0833, 2021). A site's number counts its element's sites in the structure's order.", "The remaining notes are on the crystal's structure and ground state.", "The gap of a halide in r²SCAN+rVV10 is typically 25 to 35% too narrow, by our tests."], "structure": {"cell": {"a": 4.676, "c": 33.008}, "sites": [["Rb", "2a", 0, 0, 0], ["K", "4e", 0, 0, 0.2009], ["K", "4e", 0, 0, 0.3989], ["Br", "2b", 0, 0, 0.5], ["Br", "4e", 0, 0, 0.1024], ["Br", "4e", 0, 0, 0.2998]], "relaxed_in": "r²SCAN+rVV10", "starting_structure": "a calculated one from the Alexandria database"}, "values": {"sites": {"Rb": {"Vzz_1e21_V_per_m2": 0.99, "asymmetry": 0.0, "isotope": "87Rb", "quadrupole_coupling_size_MHz": 3.2, "highest_NQR_line_MHz": 1.6}, "K1": {"Vzz_1e21_V_per_m2": -0.29, "asymmetry": 0.0, "isotope": "39K", "quadrupole_coupling_size_MHz": 0.418, "highest_NQR_line_MHz": 0.209}, "K2": {"Vzz_1e21_V_per_m2": -0.005, "asymmetry": 0.0, "isotope": "39K", "quadrupole_coupling_size_MHz": 0.0073, "highest_NQR_line_MHz": 0.0037}, "Br1": {"Vzz_1e21_V_per_m2": 2.89, "asymmetry": 0.0, "Vzz_axis": "along c (towards a neighbouring K)", "isotope": "79Br", "quadrupole_coupling_size_MHz": 21.6, "highest_NQR_line_MHz": 10.8}, "Br2": {"Vzz_1e21_V_per_m2": -1.21, "asymmetry": 0.0, "Vzz_axis": "along c (along its bonds to K and Rb)", "isotope": "79Br", "quadrupole_coupling_size_MHz": 9.0, "highest_NQR_line_MHz": 4.5}, "Br3": {"Vzz_1e21_V_per_m2": -0.23, "asymmetry": 0.0, "Vzz_axis": "along c (towards a neighbouring K)", "isotope": "79Br", "quadrupole_coupling_size_MHz": 1.75, "highest_NQR_line_MHz": 0.876}}}, "ground_state": {"method": "r²SCAN+rVV10", "program": "dft", "energy_above_hull_meV_per_atom": 5, "magnetic_order": "none"}, "notes_on_the_results": {"notes": ["By Löwdin's projections, Br1's p orbital along the axis of Vzz holds 1.93 electrons, and the two across it 1.93 each on average; Br2's p orbital along the axis of Vzz holds 1.93 electrons, and the two across it 1.93 each on average; Br3's p orbital along the axis of Vzz holds 1.93 electrons, and the two across it 1.93 each on average. These counts move charge from anions to cations, so they compare only between sites with like neighbours, and to about 0.03 electron. In our tests an imbalance of under 0.2 electron followed the gradient poorly."]}, "run_times": {"this_property": ["r²SCAN+rVV10 single point with electric field gradients (10 atoms, 128 k-points): 24 s on 4 vCPUs (Intel Xeon).", "r²SCAN+rVV10 single point (10 atoms, 128 k-points): 28 s on 4 vCPUs (Intel Xeon).", "Together these used 3.5 vCPU-minutes."]}}